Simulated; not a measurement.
{"formula": "Zr5Ru4Ag", "space_group": "P4/mmm", "property": "optical response and colour of a metal", "method": {"name": "r²SCAN", "program": "dft", "known_error": "In our tests on 21 metals, its reflectance near 633 nm missed the measured one by 4 percentage points in the median, but by 19 to 28 in copper, TiN and AuAl₂, and in an earlier test by 38 in VN."}, "notes": ["The spectrum is that of independent particles, without local fields or spin–orbit coupling. The free electrons' damping isn't calculated, but taken as 0.1 eV. The transitions between bands are smeared by 0.1 eV, and their lifetimes, which would smooth peaks and dips, are left out.", "A reflectance is a flat surface's at normal incidence, and the colour is that of its mirror reflection in daylight. They and ε are means over polarisations. The film is free-standing and has that mean ε, and the sunlight is AM1.5G. The sphere is far smaller than the wavelength, and a value for a range is a mean over photon energy. The dip is the lowest clear local minimum from 390 to 750 nm, and its place is only rough.", "The lowest plasmon is taken as the first energy at which ε₁ rises through zero with an ε₂ under 2, or under 5 if that zero is sharp. The strongest peak of energy loss can lie far higher. Over 8 eV ε₁ often grazes zero, so the plasmon can be many eV wide, and another zero could have counted. Its energy hasn't been tested against measurement."], "values": {"unscreened_plasma_energy_of_free_electrons_eV": 3.86, "least_unscreened_plasma_energy_over_polarisations_eV": 2.41, "polarisation_of_plasmon_and_onset": "across c", "lowest_plasmon_eV": 12.2, "interband_onset_eV": null, "reflectance_percent": {"450 nm": 45, "550 nm": 50, "633 nm": 53, "650 nm": 54}, "permittivity_at_633_nm": {"ε1": 1.8, "ε2": 21}, "dip_in_reflectance": {"wavelength_nm": 460, "reflectance_percent": 45}, "interband_ε2": {"0.5 eV": 51, "0.75 eV": 50, "1 eV": 35, "1.25 eV": 32, "1.5 eV": 27, "2 eV": 20, "3 eV": 17, "5 eV": 13}, "colour_CIELAB": {"L*": 76, "a*": 0, "b*": 5, "C*": 5}, "sunlight_absorbed_by_an_opaque_piece_percent": 43, "daylight_through_a_10_nm_film_percent": 24, "width_of_hyperbolic_range_eV": 0.0, "absorption_of_a_small_sphere_in_water_um2_per_um3": {"400 to 700 nm": 12, "700 to 1350 nm": 4.9}, "mean_interband_ε2_from_800_to_2500_nm": 39}, "structure": {"cell": {"a": 3.247, "c": 16.979}, "sites": [["Zr", "1a", 0, 0, 0], ["Zr", "2g", 0, 0, 0.1931], ["Zr", "2g", 0, 0, 0.3862], ["Ru", "2h", 0.5, 0.5, 0.0963], ["Ru", "2h", 0.5, 0.5, 0.2902], ["Ag", "1d", 0.5, 0.5, 0.5]], "relaxed_in": "r²SCAN", "starting_structure": "a calculated one from the Alexandria database"}, "ground_state": {"method": "r²SCAN", "program": "dft", "energy_above_hull_meV_per_atom": 36, "magnetic_order": "none"}, "notes_on_the_results": {"notes": ["The free electrons' plasma energy is 3.86 eV (4.4 across c and 2.4 along c). The plasmon is given for light polarised across c, where the crystal conducts best. That polarisation's ε₁ first rises through zero at 1.24 eV, but with an ε₂ of 25 that is too damped to count as a plasmon. The lowest zero that is sharp, or has little loss, is the plasmon at 12.20 eV.", "Up to 8 eV, the mean ε₂ of the transitions between bands has a local peak of 22 at 3.8 eV. For light polarised across c, the ε₂ of the transitions between bands is already over 1 at 0.3 eV, the lowest energy that is looked at, so no onset is given. A clear window, in which it stays under 1 just above the plasmon, is looked for only where the plasmon lies under 5 eV.", "At 633 nm, by axis, ε is 2.9 + 22i across c and −0.27 + 19i along c.", "The absorption of a small sphere of it in water has no strong, clear peak between 0.5 and 5 eV, but rises to 41 μm² per μm³ by 5 eV. The sphere's plasmon needs ε₁ near −3.5 and a small ε₂.", "From 0.31 eV to 1.23 eV, ε₁ is negative for one polarisation and positive for another, and that is the widest of several such stretches. But to count as hyperbolic it has to be larger in size than ε₂ in both, and no such range is 0.05 eV wide. Within that stretch it comes nearest at 0.52 eV, where ε is −46 + 53i across c and 33 + 78i along c."]}, "run_times": {"this_property": ["r²SCAN single point with independent-particle optics (10 atoms, 507 k-points, 171 bands, k·p interpolation between the k-points): 2.5 min on 4 vCPUs (AMD EPYC)."]}}